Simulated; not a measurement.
{"fragment": "CuCl", "formula": "CuCl", "covered_by": "Cu*, 8 in the cell, or 5.5 a nm²", "face": "θ-CuAl₂(001)", "about": "Part of a network of reactions for the thermal atomic layer deposition of CuAl2 on itself. The slab was cut from the crystal at rev-vdW-DF2's lattice (a = 6.044, c = 4.870 Å), and is 7.1 Å thick, with its lowest 55% of atoms held and Al outermost. In rev-vdW-DF2 it had the lowest surface energy of 29 endings of 9 low-index faces that aren't polar, each in its smallest cell, at chemical potentials midway between those of the film's equilibria with its two neighbouring solids. In rev-vdW-DF2's tests of this slab with Cl, CO and an adatom, a finer k-mesh than the energies' moved an energy of adsorption by up to 0.07 eV (5.8%), a wider cell (where the site was the same) by 0.02 eV (1.8%), and more held layers by 0.10 eV (8.0%), where the percentages are of those energies' mean size. The film is taken to be this form of the crystal, though it may grow in another, or be amorphous.", "method": "Plane-wave PAW DFT in our DFT code. rev-vdW-DF2 made the structures and vibrations, from starts that learned potentials proposed, and r²SCAN+rVV10, optB88-vdW and RPBE are single points on those structures. optB88-vdW is close kin to rev-vdW-DF2, so their agreement shows little. RPBE has no dispersion, so it binds large fragments too weakly, to the slab and to each other. A star marks what is adsorbed. Energies are electronic, with no zero-point energy unless they say so. PET-MAD ran with D3 dispersion. The slab is Al64Cu24, with its lowest 48 atoms held, in a cell of 1.46 nm² by 22.5 Å, with a dipole correction. Its k-mesh is 3×3 for structures and 3×3 for energies, which are extrapolated from a Gaussian smearing of 0.2 eV. Each energy had a search for lower electronic states. rev-vdW-DF2's also tested for a magnet, and the other methods have spin only where it found one. In a bond or a structure the slab's atoms are marked (s) and the layer's (l), and z is from the slab's highest atom under the layer alone. Atoms count as bonded within 1.22 times the sum of their covalent radii plus 0.1 Å, and hollows of different stacking aren't told apart. Wavenumbers are with the slab held still, so by the reduced mass the stretch of a bond to one of its atoms is too low, by up to about half where that atom is much the lighter. The layer is held still too, so the stretch of a heavy atom's bond to one of its light atoms can be several times too low. The layer serves as the surface. Its atoms stay near their places in the lowest arrangement found in which all touch the slab, and none of the slab's moves by over about 1.8 Å. Each energy is taken against that layer alone. Whatever the equation names is added to the whole layer. Whether such a layer would form, or last at a process's temperature, isn't tested here.", "the_layer_alone_in_rev-vdW-DF2": {"copies_by_their_bonds": {"Cu to 4 Al and 1 Cu": 3, "Cu to 5 Al and 2 Cu": 2, "Cu to 4 Al": 1, "Cu to 4 Al and 2 Cu": 1, "Cu to 6 Al and 2 Cu": 1}, "contacts_of_bonding_length_between_copies": {"Cu–Cu": 6}, "it_rebuilds_the_face": "It moves atoms of the slab by up to about 1.2 Å."}, "known_errors": ["Against 9 binding energies of H, O and small molecules on Ru, Rh and Ir, derived from measurements, the mean absolute error was 0.33 eV (29% of the mean size) in rev-vdW-DF2, 0.49 (43%) in r²SCAN+rVV10, 0.33 (29%) in optB88-vdW and 0.29 (25%) in RPBE. In rev-vdW-DF2, all of them were too strong. RPBE's error is mostly that of NH₃ and two alkanes, which it binds too weakly or not at all. In rev-vdW-DF2, 7 differences between them of over 0.2 eV (0.61 on average) were 25% off, and 100% had the right sign. So rev-vdW-DF2 missed our pass mark (0.2 eV and 25%, with differences under 50% off and 85% right in sign). Trends between faces are barely tested. No measured case had a halogen, a precursor or a large ligand, or was on Mo or a compound.", "In all 26 whole reactions that were checked against tabulated enthalpies (of metal halides, carbonyls and RuO₄), all four methods put the way from the gaseous precursor to the film too far uphill, by a mean 1.6 to 1.9 eV a molecule (47% to 57% of the mean size). Their spread doesn't show this error, and how it's shared among the steps is unknown.", "That check is of clean faces. Among spectators only two values were checked, water's binding among O on Ru and CO's barrier to burning among O on Rh (with 0.44 of a layer, against the measured 0.5), and the mean absolute error was 0.18 eV (20% of the mean size) in rev-vdW-DF2, 0.33 (37%) in r²SCAN+rVV10, 0.18 (21%) in optB88-vdW and 0.27 (30%) in RPBE. These are too few for a pass.", "A lower arrangement may exist. A fragment that is no step's reactant has seldom had such a start.", "Of 161 random states and tops on covered faces, a search twice as long from another seed found one lower by over 0.1 eV for 29 (18%), by 1.12 eV at most, and only a higher one for 25. It found one for 1 of the 2 that had none.", "In 14 random cases with no spin in the narrower cells, VASP's r²SCAN+rVV10 gave the saddles' heights over their two ends within 0.008 eV of this program's on average (1.0% of their mean size), and 0.04 eV at worst."], "search": "The learned potential PET-MAD relaxed 40 starts, and then 16 changes to the lowest. The starts brought the free molecule down onto the layer, and as that could bond its centre to the surface, 24 more were docked. Another learned potential relaxed the lowest again, with more starts. DFT relaxed 5 of the proposed structures.", "reaction": "CuCl(g) → CuCl*", "its_energy_eV": {"covered": {"rev-vdW-DF2": -3.65, "r²SCAN+rVV10": -4.11, "optB88-vdW": -3.65, "RPBE": -3.01, "range": "1.10 eV, 31% of their mean size (0.46 eV without RPBE)", "signs": "agree"}}, "in_rev-vdW-DF2": {"bonded": "Cu to 3 Al and 3 Cu; Cl to 1 Al", "bonds_to_the_slab_Å": {"Cu1–Al(s)": [2.4, 2.58, 2.62], "Cu1–Cu(l)": [2.44, 2.51, 2.75], "Cl2–Al(s)": [2.28]}, "own_bonds_Å": {"Cu1–Cl2": 2.34}, "bader_charge_e": -1.14, "bader_charges_e": {"Cu1": -0.41, "Cl2": -0.74}, "work_function_eV": {"the_layer_alone": 4.52, "with_it": 4.67}, "structure_Å": "Cu1 0.00 0.00 1.21; Cl2 -1.46 1.55 2.18; Al(s) -1.42 1.72 -0.09; Al(s) -0.31 -0.57 -1.10; Al(s) 1.45 1.62 -0.25; Cu(l) 0.36 -2.40 0.56; Cu(l) -2.06 -1.55 0.26; Cu(l) 2.32 -0.54 0.68"}, "notes": ["So that value says nothing of the layer's effect, and isn't given."], "doubts": ["Some of these results are doubtful; see the notes after them."], "notes_on_the_results": {"doubts": ["In rev-vdW-DF2 4 of 5 starts of CuCl* didn't stay as they were. The lowest of those moved an atom of the surface by 1.7 Å, 0.37 eV below the given state, which may be short-lived."]}, "run_times": ["a search for a fragment's layers with the learned potential PET-MAD (123 atoms): 3,510 s on 16 vCPUs (AMD EPYC).", "anneals by molecular dynamics, and relaxations with a learned potential, and not DFT (96 atoms): 100 s on one shared H100.", "relaxations with a learned potential, and not DFT, 2 runs (96 to 98 atoms): 1 to 7 s each on one shared H100.", "rev-vdW-DF2 relaxation of a slab in our DFT code, 9 runs (96 to 98 atoms): 126 to 856 s each on 16 vCPUs (AMD EPYC, Intel Xeon).", "rev-vdW-DF2 single point on a slab in our DFT code, with a search for lower electronic states, 3 runs (96 to 98 atoms): 56 to 488 s each on 16 vCPUs (AMD EPYC, Intel Xeon).", "a search for a fragment's poses with the learned potential PET-MAD (98 atoms): 328 s on 16 vCPUs (Intel Xeon).", "r²SCAN+rVV10 single point on a slab in our DFT code, with a search for lower electronic states, 2 runs (96 to 98 atoms): 164 to 315 s each on 16 vCPUs (AMD EPYC, Intel Xeon).", "optB88-vdW single point on a slab in our DFT code, with a search for lower electronic states, 2 runs (96 to 98 atoms): 45 to 61 s each on 16 vCPUs (AMD EPYC).", "RPBE single point on a slab in our DFT code, with a search for lower electronic states, 2 runs (96 to 98 atoms): 30 to 49 s each on 16 vCPUs (AMD EPYC).", "rev-vdW-DF2 force constants of an adsorbate by finite differences in our DFT code (98 atoms): 612 s on 16 vCPUs (Intel Xeon)."]}